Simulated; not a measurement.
{"formula": "Cu3PS4", "space_group": "Pmn2_1", "property": "point defect", "of": {"defect": "interstitial Cu"}, "method": {"name": "r²SCAN supercell at one k-point, searched from several starting structures in PBEsol, corrected for its size, and set against HSE06's band edges", "program": "VASP 6.6.1, with our DFT code for the band edges and the permittivity, and pydefect 0.10.1 for the correction", "known_error": "This sort of defect wasn't checked systematically, but donors' levels deeper than 0.1 eV were 0.4 eV from measured ones on average, and anion vacancies' 0.6 eV; formation energies were 0.5 eV off for Schottky and Frenkel pairs, nearly all in halides, and a like calculation of neutral oxygen vacancies was 0.8 eV off."}, "notes": ["Charges from +3 to −1 were calculated, in a supercell of 64 atoms whose images lie 11.3 Å apart. There, at one mean-value k-point, away from Γ, VASP relaxed nine defect structures with PBEsol, and then, with r²SCAN, the best at each charge that the defect held. A relaxation stops, often at its first step in the second functional, once it is predicted to gain under 4 meV more in the first or 8 meV in the second, and that gain is counted. One that runs out of steps may have up to 50 meV left. The size correction (after Kumagai and Oba) uses a static permittivity of 9.6 to 10.2 by axis.", "Where Cu has a partly filled d or f shell, its levels are less sure, since r²SCAN misplaces such a shell.", "Each charge's spin was chosen in PBEsol, at a k-point that splits degenerate levels, so a higher one may be the true one. Only its likeliest places were calculated, so a lower one may have been missed. Only the nearest neighbours are listed, so longer bonds may be left out.", "The remaining notes are on the crystal's structure and ground state.", "r²SCAN puts Cu's and Ag's filled d levels too high, so such a compound's gap is typically 0.6 to 1.1 eV too narrow, and can close."], "caution": "Some of these results are doubtful; see the notes after them.", "values": {"host_band_gap_eV": 2.24, "stable_charges": [1, -1], "further_charges_may_be_stable": true, "transition_levels": [{"charges": "+1/-1", "above_valence_band_eV": 1.49, "below_conduction_band_eV": 0.75}], "formation_energy_with_fermi_level_at_valence_band_top_eV": {"+1": 0.54, "0": 2.06, "-1": 3.52}, "formation_energy_with_fermi_level_in_mid_gap_eV": 1.66, "growth_for_these_energies": {"favours_the_defect": "most", "chemical_potentials_from_elements_at_0_K_eV": {"Cu": -0.01}, "in_equilibrium_with": ["solid Cu₃S₂ (structure by analogy)", "solid Cu₂P from Alexandria"]}, "opposite_growth": {"chemical_potentials_from_elements_at_0_K_eV": {"Cu": -0.7}, "in_equilibrium_with": ["solid Cu₂PS₄ from Alexandria"], "adds_to_formation_energy_eV": 0.69}, "capture_of_a_carrier": {"charge_before": -1, "captures": "hole", "zero_phonon_line_eV": 1.47, "relaxation_energy_eV": 0.3, "mean_phonon_energy_meV": 22, "huang_rhys_factor": 13.7, "classical_barrier_to_nonradiative_capture_eV": 1.14, "emission_peak_if_radiative_eV": 1.17, "emission_width_at_300_K_eV": 0.3}}, "structure": {"cell": {"a": 7.22, "b": 6.291, "c": 6.038}, "sites": [["Cu", "2a", 0, 0.1514, 0], ["Cu", "4b", 0.2471, 0.3248, 0.4924], ["P", "2a", 0, 0.8256, 0.5027], ["S", "2a", 0, 0.1355, 0.6231], ["S", "2a", 0, 0.8213, 0.158], ["S", "4b", 0.2372, 0.668, 0.6183]], "relaxed_in": "r²SCAN", "starting_structure": "a measured one from the Crystallography Open Database"}, "ground_state": {"method": "r²SCAN", "program": "our DFT code", "energy_above_hull_meV_per_atom": 0, "magnetic_order": "none"}, "notes_on_the_results": {"notes": ["Aligned by the mean electrostatic potential, HSE06's valence-band top lies 0.69 eV below r²SCAN's, and its conduction-band bottom 0.15 eV above r²SCAN's, whose gap is 1.40 eV with the supercell's settings. Unless it is said below, a deep level stays put while those edges move, so its depth changes by that edge's shift.", "The level (+1/−1) takes more than one electron at once, but there the charge 0 lies 0.03 eV higher, so near that a negative U isn't shown.", "At a charge of +1, it has 5 S at 2.40 to 2.88 Å, 5 Cu at 2.46 to 2.69 Å and 1 P at 2.92 Å. At a charge of −1, it has 3 S at 2.21 to 2.48 Å, 1 P at 2.45 Å and 3 Cu at 2.53 to 2.62 Å, and one S atom has moved 1.0 Å off its site.", "From its element at 0 K, whatever else that would form, it costs 0.01 eV less.", "At a charge of −1 the defect can capture a hole from the valence-band top, which frees 1.47 eV. The atoms then move, by 3.6 amu^½ Å in mass-weighted distance, and give 0.30 eV to phonons, so the emission peaks at 1.17 eV. Of that relaxation, 0.02 eV is the correction for the cell's size, mostly for the ions' polarisation beyond it. The motion and its forces are only those within the cell. By the forces that set off that motion, the phonons' mean energy is 22 meV, and so the Huang–Rhys factor is 14. That makes the band 0.19 eV wide at half its height in the cold, and 0.30 eV at 300 K. The two states' parabolas cross 1.1 eV up, which is the classical barrier to capture without light. Any error in HSE06's gap passes into these energies. This capture is at the level (0/−1), 1.47 eV above the valence-band top and 0.77 eV below the conduction-band bottom. That isn't among the levels above, since the state at a charge of 0 misses being stable by 0.03 eV where it comes nearest. In that state, with one unpaired electron and 52% of the atoms' spin on one S, one P and one Cu, it has 3 S at 2.20 to 2.44 Å, 1 P at 2.29 Å and 3 Cu at 2.55 to 2.64 Å, and one S atom has moved 0.7 Å off its site. Stiff modes rule the phonons' mean energy, so the Huang–Rhys factor is a lower bound. In our tests in GaN, this method's emission peaks were 0.15 to 0.9 eV too low.", "These further numbers aren't settled. At a charge of 0 the search for a trapped electron found one that is bound by 0.79 eV, but only 16% of it lies on its leading atom. The distortion that traps the electron costs 0.54 eV, so that its light would peak at 0.92 eV."]}, "run_times": {"this_property": ["Our DFT code, r²SCAN single point (16 atoms, 36 k-points): 8 s on 4 vCPUs (AMD EPYC).", "Our DFT code, HSE06 single point with band energies (16 atoms, 54 k-points, bands at 3 k-points): 85 s on 16 vCPUs (AMD EPYC).", "Our DFT code, r²SCAN single point with band energies (16 atoms, 64 k-points, bands at 4 k-points): 13 s on 4 vCPUs (AMD EPYC).", "Our DFT code, r²SCAN DFPT Γ-point phonons, permittivity and Born charges with their ground state (16 atoms, 96 k-points, further k-points of its own for the field's response): 80 s on 16 vCPUs (AMD EPYC).", "pydefect, finite-size charge corrections, 16 runs: 2 to 3 s each on 4 vCPUs, summing to 40 s.", "Its runs, timed or not, include those on the perfect crystal, and any on an element, but not those behind its hull of competing phases."]}}